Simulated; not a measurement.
{"formula": "Ba2Mg4AgIn3", "space_group": "P-4m2", "property": "relaxed structure and formation energy", "method": {"name": "r²SCAN", "program": "dft", "known_error": "On alloys and other crystals with few anions or none in our tests, it missed measured formation enthalpies by 0.05 eV per atom and volumes by 1.5% on average. Its competing phases and elements may have used any of our builds. Put on one zero, their energies agreed within 0.13 meV per atom in nine of ten, but about one magnetic run in fifty ended in another state."}, "notes": ["A learned potential took the relaxation's first steps, and DFT finished it. No distortion of lower symmetry was looked for, except any that an order of spins or orbitals brings, so the crystal may be unstable against one.", "The hull is built from a list of measured and predicted phases of these elements, in the same method. Most of those were relaxed by a learned potential and then loosely by DFT, which in a few left the potential's cell as it was.", "In our tests the cohesive energies of 22 transition metals missed by 0.4 eV per atom on average, and a compound carries its elements' errors in proportion.", "The states at the Fermi level are averaged over about 0.1 eV.", "A label such as Mg1 counts that element's sites, in the structure's order.", "The formation energy is relative to bcc Ba, hcp Mg, fcc Ag and tetragonal In.", "Our list of phases has no other structure of this formula, so none was compared."], "structure": {"cell": {"a": 4.994, "c": 11.733}, "sites": [["Ba", "2g", 0, 0.5, 0.2549], ["Mg", "1a", 0, 0, 0], ["Mg", "1b", 0.5, 0.5, 0], ["Mg", "2g", 0, 0.5, 0.6165], ["Ag", "1c", 0.5, 0.5, 0.5], ["In", "1d", 0, 0, 0.5], ["In", "2g", 0, 0.5, 0.8628]], "relaxed_in": "r²SCAN", "before_relaxation": {"source": "a calculated one from the Alexandria database", "space_group": "P-4m2", "cell": {"a": 5.047, "c": 11.623}, "sites": [["Ba", "2g", 0, 0.5, 0.2541], ["Mg", "1a", 0, 0, 0], ["Mg", "1b", 0.5, 0.5, 0], ["Mg", "2g", 0, 0.5, 0.6164], ["Ag", "1c", 0.5, 0.5, 0.5], ["In", "1d", 0, 0, 0.5], ["In", "2g", 0, 0.5, 0.8638]]}}, "values": {"formation_energy_eV_per_atom": -0.323, "energy_above_hull_meV_per_atom": 62, "cohesive_energy_eV_per_atom": 2.42, "band_gap_eV": 0.0, "states_at_fermi_level_per_eV_per_atom": 0.47, "unenhanced_sommerfeld_coefficient_mJ_per_K2_per_mol_of_atoms": 1.12, "density_g_per_cm3": 4.68, "volume_Å3_per_atom": 29.27, "magnetic_order": "none", "dimensions_of_bonding": 3, "is_polar": false, "nearest_neighbours_Å": {"Mg–Ag": 2.85, "Mg–In": 2.85, "Ba–In": 3.79}, "neighbours": {"Ba": "6 In (4 at 3.79 and 2 at 3.81 Å), 2 Ag at 3.81 Å and 8 Mg (4 at 3.84 and 4 at 3.90 Å)", "Mg1 and Mg2": "4 In at 2.97 Å, 4 Mg at 3.53 Å and 4 Ba at 3.90 Å [distorted cuboctahedron]", "Mg3": "2 Ag at 2.85 Å, 3 In (2 at 2.85 and 1 at 2.89 Å) and 4 Ba at 3.84 Å", "Ag": "4 Mg at 2.85 Å, 4 In at 3.53 Å and 4 Ba at 3.81 Å", "In1": "4 Mg at 2.85 Å, 4 Ag at 3.53 Å and 4 Ba at 3.81 Å", "In2": "5 Mg (1 at 2.89 and 4 at 2.97 Å) and 4 Ba at 3.79 Å"}, "lowest_mixture_of_other_formulas": [{"formula": "BaMg2In2", "space_group": "I4/mmm", "share_of_atoms": 0.5, "formation_energy_eV_per_atom": -0.421, "structure_is_from": "the Materials Project"}, {"formula": "BaMgIn", "space_group": "P4/nmm", "share_of_atoms": 0.3, "formation_energy_eV_per_atom": -0.439, "structure_is_from": "Alexandria"}, {"formula": "MgAg", "space_group": "Pm-3m", "share_of_atoms": 0.2, "formation_energy_eV_per_atom": -0.211, "structure_is_from": "the Materials Project"}], "energy_above_that_mixture_meV_per_atom": 62}, "notes_on_the_results": {"notes": ["No moments survive from a start with parallel spins."]}, "run_times": {"relaxation_and_ground_state": ["The learned potential PET-MAD, first guess at the structure, which DFT may not use (10 atoms): 10 s on 4 vCPUs (AMD EPYC).", "r²SCAN single point, 4 runs (10 atoms): from 7 s (100 k-points, light settings) to 15 s (32 k-points, spin-polarised) on 4 vCPUs (AMD EPYC), summing to 49 s.", "r²SCAN relaxation, 2 runs (10 atoms): 11 s (128 k-points, 6 steps) and 15 s (294 k-points, 4 steps) on 16 vCPUs (AMD EPYC).", "r²SCAN single point with band energies (10 atoms, 144 k-points, bands at 102 k-points): 15 s on 16 vCPUs (AMD EPYC).", "Together these used 15 vCPU-minutes."]}}